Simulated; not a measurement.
{"formula": "AgGaO2", "space_group": "R-3m", "property": "a first look at the mean thermal expansion and, from orthorhombic up, each axis's", "method": {"name": "quasi-harmonic phonons in a learned potential, starting from the crystal as relaxed in r²SCAN", "program": "the learned potential PET-OMat", "settings": {"potential": "PET-OMat"}, "run_in": "PET-OMat", "by_quantity": ["bulk modulus: PET-OMat, Reuss's bound at 300 K, on a structure that the potential relaxed and DFT didn't", "Grüneisen parameter: PET-OMat, quasi-harmonic to first order, on a structure that the potential relaxed and DFT didn't, at 300 K", "heat capacity: PET-OMat, quasi-harmonic to first order, at constant pressure, on a structure that the potential relaxed and DFT didn't, at 300 K", "linear thermal expansion: PET-OMat, quasi-harmonic to first order, on a structure that the potential relaxed and DFT didn't, at 300 K; a mean over directions", "mean linear thermal expansion: PET-OMat, quasi-harmonic to first order, on a structure that the potential relaxed and DFT didn't; a mean over directions"], "in_general": "The potential, not DFT, relaxes the crystal, whose phonons are calculated with it pulled and pushed. Grüneisen's relation gives the expansion, at the volume of 0 K. A potential's phonons can change erratically with strain. Which axis expands most is often wrong. The potential gives the forces and stresses. Our own scripts relax the crystal and take its compliance and force constants by finite differences, phonopy interpolates those, and the scripts sum over the modes.", "caveats": ["This first-order formula was chosen here over the full quasi-harmonic one because it matched measured expansions better, and this crystal may have been among those compared."]}, "caution": "Some of these results are doubtful; see the notes after them.", "structure": {"cell": {"a": 2.984, "c": 18.626}, "sites": [["Ag", "3a", 0, 0, 0], ["Ga", "3b", 0, 0, 0.5], ["O", "6c", 0, 0, 0.1128]], "relaxed_in": "r²SCAN", "starting_structure": "a calculated one from the Open Quantum Materials Database"}, "values": {"mean_linear_thermal_expansion_at_300_K_by_a_learned_potential_in_10⁻⁶/K": 10.1, "mean_linear_thermal_expansion_from_300_to_1000_K_by_a_learned_potential_in_10⁻⁶/K": 11.6, "mean_Grüneisen_parameter_at_300_K_by_a_learned_potential": 1.4, "thermal_pressure_coefficient_at_300_K_by_a_learned_potential_in_MPa/K": 3.78, "Reuss_bulk_modulus_at_300_K_by_a_learned_potential_in_GPa": "122.4 (and 128.3 at 0 K without vibrations)", "heat_capacity_at_constant_pressure_at_300_K_by_a_learned_potential_in_J/(K·mol_of_atoms)": 20.7, "thermal_expansion_along_a_at_300_K_by_a_learned_potential_in_10⁻⁶/K": 12.4, "thermal_expansion_along_b_at_300_K_by_a_learned_potential_in_10⁻⁶/K": 12.4, "thermal_expansion_along_c_at_300_K_by_a_learned_potential_in_10⁻⁶/K": 5.4}, "notes_on_the_results": {"notes": ["Thermal expansion, quasi-harmonic to first order, in the learned potential PET-OMat, which learned PBE. The potential itself relaxed the crystal, to 12.51 Å³ per atom, and every value here is for that structure, which DFT didn't relax. The phonons are on a dense mesh, with the crystal pulled and pushed a little. The axes are those of its cell in R-3m, with a = 3.04 and c = 18.81 Å. The values along them are very unsure: the length of our pulls alone can part two equivalent directions by 10 × 10⁻⁶/K, as it did when hcp Zr was treated as orthorhombic. It leaves out electrons, spins, defects, melting and other changes of phase, and any anharmonicity beyond the modes' shift with strain.", "At 300 K the mean linear coefficient is 10.1 × 10⁻⁶/K: 12.4 across c and 5.4 along c. The mean coefficient is 4.5 at 100 K, 8.3 at 200 K, 11.0 at 400 K, 11.4 at 500 K, 11.9 at 700 K, 12.1 at 1000 K and 12.2 at 1300 K, and averages 11.6 from 300 to 1000 K. The modes and the stiffness are kept as at 0 K, so a real crystal's coefficient usually rises further when hot.", "At 300 K the coefficient is the mean Grüneisen parameter, 1.40, times the heat capacity, 2.69 J/(K cm³), over three times the bulk modulus, 124.7 GPa by Reuss's bound, all at the volume that zero-point motion gives at 0 K. The first two multiply to the thermal pressure coefficient, by which the pressure rises at fixed volume: 3.78 MPa/K.", "The lower half of the modes, at 149 cm⁻¹ on average and with 49% of their kinetic energy on Ag, have a Grüneisen parameter of 1.32, and add 5.5 × 10⁻⁶/K to the mean coefficient. For the upper half (449 cm⁻¹, 93% on O) those are 1.52 and 4.6.", "If the cell were held, the thermal pressure would grow by 3.85 across c and 3.48 along c, in MPa/K. The compliances that turn that into strain, at the volume of 0 K, are S₁₁ + S₁₂ = 3.81, S₁₃ = −0.64 and S₃₃ = 2.98 per TPa.", "Zero-point motion changes the static crystal's volume by +0.81%, and warming to 300 K by a further +0.54%. That takes the bulk modulus from the static crystal's 128.3 GPa to 122.4. The heat capacity at 300 K is 20.4 J/(K·mol of atoms) at constant volume, and 20.7 at constant pressure."], "on_the_method": {"caveats": ["The phonons are on a dense mesh, with the crystal pulled and pushed a little. The axes are those of its cell in R-3m, with a = 3.04 and c = 18.81 Å. The values along them are very unsure: the length of our pulls alone can part two equivalent directions by 10 × 10⁻⁶/K, as it did when hcp Zr was treated as orthorhombic. It leaves out electrons, spins, defects, melting and other changes of phase, and any anharmonicity beyond the modes' shift with strain."]}}, "run_times": {"this_calculation": ["The learned potential PET-OMat, relaxation (4 atoms): 9 s on 4 vCPUs (AMD EPYC).", "The learned potential PET-OMat, relaxation, and quasi-harmonic phonons in supercells (4-atom unit cell): 47 s on 4 vCPUs (AMD EPYC).", "Together these used 3.7 vCPU-minutes."]}}